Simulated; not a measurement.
{"formula": "Zr2AuAl2", "space_group": "C2/m", "property": "Mössbauer parameters", "of": {"nucleus": "197Au"}, "method": {"name": "r²SCAN", "program": "dft", "known_error": "Those of linear gold(I) were 11 to 38% too small, and those of square-planar gold(III) up to 1.9 mm/s off, most of all where the measured one is near zero."}, "notes": ["Spin–orbit coupling is left out, which can move the gradients at and beside Au. In our tests it moved some heavy elements' by next to nothing, and Bi's in Bi₂Se₃ by over half.", "The line was fitted to shifts from −1.47 to +2.45 mm/s, so one outside that range may be further off."], "caution": "The crystal's structure or ground state is in some doubt; see the notes after the results.", "structure": {"cell": {"a": 10.306, "b": 4.2, "c": 9.914, "beta": 116.74}, "sites": [["Zr", "4i", 0.0067, 0, 0.1823], ["Zr", "4i", 0.1796, 0, 0.5973], ["Au", "4i", 0.2832, 0, 0.1613], ["Al", "4i", 0.359, 0, 0.9401], ["Al", "4i", 0.4676, 0, 0.6133]], "relaxed_in": "r²SCAN", "starting_structure": "a calculated one from the Alexandria database"}, "values": {"sites": {"Au": {"isomer_shift_mm_per_s": null, "quadrupole_splitting_mm_per_s": 1.9, "Vzz_1e21_V_per_m2": 17.6, "asymmetry": 0.29, "Vzz_axis": "at 74° to its shortest bond (to Al)"}}}, "ground_state": {"method": "r²SCAN", "program": "dft", "energy_above_hull_meV_per_atom": 33, "magnetic_order": "none"}, "notes_on_the_results": {"notes": ["The parameters are for atoms at rest. Velocities are for the γ ray of 77.3 keV. The splitting has the sign of eQVzz, for the ground level's tabulated quadrupole moment Q of +547 mb (Stone, IAEA, INDC(NDS)-0833, 2021).", "At Au the isomer shift comes out as +5.14 mm/s.", "By Löwdin's projections in the DFT code, Au's d orbitals hold 9.50 electrons, and dxy + dx²−y² − (dxz + dyz)/2 − dz² is −0.03, with z along the axis of Vzz. These counts move charge from anions to cations, so they compare only between sites with like neighbours, and to about 0.03 electron. A positive imbalance makes Vzz more positive, but uneven p orbitals, which aren't counted, often outweigh it.", "The isomer shift is against a source in Pt, from the density at the nucleus by a straight line that is fitted to the measured shifts of 12 sites. It misses those by nearly a fifth of their range, so the shift isn't given as a value.", "The remaining notes are on the crystal's structure and ground state.", "Another structure of this formula, one from OQMD in space group P4/mbm, lies 26 meV per atom below the crystal."]}, "run_times": {"this_property": ["r²SCAN single point with electric field gradients (10 atoms, 2,304 k-points): 39 s on 16 vCPUs (Intel Xeon).", "r²SCAN single point with electric field gradients on a coarser k-mesh as a check (10 atoms, 960 k-points): 76 s on 4 vCPUs (Intel Xeon).", "r²SCAN single point (10 atoms, 480 k-points): 15 s on 16 vCPUs (Intel Xeon).", "Together these used 19 vCPU-minutes."]}}